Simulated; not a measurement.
{"formula": "La2GeS", "space_group": "I4_1/amd", "property": "electric field gradients and quadrupole couplings", "method": {"name": "r²SCAN+rVV10", "program": "dft", "known_error": "In our tests on 74 crystals, 83 quadrupole couplings of various elements lay typically 10% from the measured ones, and within 25% four times in five, though small ones can be far off."}, "notes": ["The gradients are for atoms at rest. Vzz is the tensor's principal value of largest size. A coupling is the size of eQVzz/h, for the isotope's tabulated quadrupole moment Q (Stone, IAEA, INDC(NDS)-0833, 2021)."], "caution": "Some of these results are doubtful; see the notes after them.", "structure": {"origin_choice": 2, "cell": {"a": 6.062, "c": 12.199}, "sites": [["La", "8e", 0, 0.25, 0.1268], ["Ge", "4a", 0, 0.75, 0.125], ["S", "4b", 0, 0.25, 0.375]], "relaxed_in": "r²SCAN+rVV10", "starting_structure": "a calculated one from the Alexandria database"}, "values": {"sites": {"La": {"Vzz_1e21_V_per_m2": 7.45, "asymmetry": 0.82, "Vzz_axis": "at right angles to c (towards a neighbouring S)", "isotope": "139La", "quadrupole_coupling_size_MHz": 37.1, "highest_NQR_line_MHz": 7.38}, "Ge": {"Vzz_1e21_V_per_m2": -2.44, "asymmetry": 0.0, "isotope": "73Ge", "quadrupole_coupling_size_MHz": 11.6, "highest_NQR_line_MHz": 1.93}, "S": {"Vzz_1e21_V_per_m2": 0.38, "asymmetry": 0.0, "isotope": "33S", "quadrupole_coupling_size_MHz": 0.637, "highest_NQR_line_MHz": 0.318}}}, "ground_state": {"method": "r²SCAN+rVV10", "program": "dft", "energy_above_hull_meV_per_atom": 0, "magnetic_order": "none"}, "notes_on_the_results": {"notes": ["At Ge and S, a coarser mesh of k-points may change the gradient by up to a quarter, or by 0.04 × 10²¹ V/m² where it is small.", "Where the asymmetry is near 1, Vzz's sign and axis say little."]}, "run_times": {"this_property": ["r²SCAN+rVV10 single point with electric field gradients, 2 runs (8 atoms): 10 s (864 k-points) and 14 s (2,025 k-points) on 16 vCPUs (AMD EPYC)."]}}